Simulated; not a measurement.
{"property": "migration barrier of a dopant or an impurity", "host": "Ta", "host_structure": "bcc", "guest": "C", "defect": "interstitial C", "definition": "The highest point of the lowest path that was found on which the guest can travel without end in at least one direction, counted from the defect's lowest form (a form is a relaxed local minimum). As for diffusion in equilibrium, the path needn't pass through that form, though a guest that starts there has to get out of it first. The guest may take a host atom's site while that atom stays beside it (within 3.3 Å for the lowest form, unless the path has a lower one, and about 4.7 Å on the way). It leaves out the energy to form the defect, and any trapping at others.", "method": "Plane-wave PAW DFT in our DFT code, on the host's r²SCAN lattice, with the supercell fixed and all atoms free. Forms were relaxed from many starts and joined by climbing-image elastic bands, in r²SCAN at 420 eV, in 128 sites with 2×2×2 k-points. In all it took 10 relaxations and 7 bands in r²SCAN. r²SCAN's barrier is from single points on the deciding structures, at 520 eV with 4×4×4 k-points. It has no spin polarisation. There is no zero-point, thermal, spin–orbit or added dispersion term.", "known_errors": "r²SCAN missed 13 measured barriers of H, C, N and O in elemental metals by 0.18 eV on average (at worst 0.60 too high). No compound was checked. The search can miss a lower form or path. A second one, with other random starts and twice the effort, moved 3 of 97 barriers by over 0.1 eV. VASP, on the same structures, came within 0.02 eV of 18 r²SCAN barriers of closed-shell defects in hosts with a gap, on average, and 0.11 at worst.", "migration_barrier_eV": {"r2SCAN": 1.6}, "r2SCAN_barrier_is_for_travel": "in all three dimensions", "directions": {"about": "These are r²SCAN's as relaxed, and those by extent count from form A. Directions and planes are in the conventional cell, and stand for their equivalents, which together may span more dimensions than one path does. All but the lowest had a lighter search, and so are upper bounds.", "r2SCAN_barriers_by_extent_of_travel_eV": {"in all three dimensions": 1.58}}, "path": {"about": "Structures and energies here are r²SCAN's as relaxed, before the final single points, and energies count from form A. A letter stands for all of a form's copies by symmetry, and a hop may be taken either way. Up to five of the lowest forms are listed, with those on the path. Other atoms than those named may lie well off their sites.", "forms": {"A": {"r2SCAN_energy_eV": 0.0, "is": "C between the sites. Nearest to the guest are 6 Ta at 2.05 to 2.23 Å."}}, "hops": [{"hop": 1, "between": ["A", "A"], "largest_moves": "C by 1.6 Å", "r2SCAN_energies_along_it_eV": [0.0, 0.76, 1.58, 1.22, 0.31, 0.0], "is_the_highest": true}], "a_sequence_of_hops_that_repeats": [1], "at_the_highest_saddle": "Nearest to the guest are 4 Ta at 2.05 Å."}, "r2SCAN_as_relaxed_by_sites_in_the_supercell_eV": {"128": 1.58}, "structures": {"about": "The cells are the host's r²SCAN ones. The atoms are those within 4.5 Å of the guest, in Å from it, as r²SCAN relaxed them. The saddle needn't lie beside the lowest form.", "space_group": "Im-3m (229)", "conventional_cell_ang": [[3.305, 0.0, 0.0], [0.0, 3.305, 0.0], [0.0, 0.0, 3.305]], "supercell_ang": [[0.0, 13.219, 0.0], [13.219, 0.0, 0.0], [0.0, 0.0, -13.219]], "lowest_form": ["C 0.00 0.00 0.00", "Ta 0.00 -2.05 0.00", "Ta 0.00 2.05 0.00", "Ta -1.57 0.00 -1.57", "Ta 1.57 0.00 -1.57", "Ta 1.58 0.00 1.57", "Ta -1.58 0.00 1.57", "Ta 0.00 -1.68 3.30", "Ta 0.00 1.68 3.30", "Ta 3.30 -1.68 0.00", "Ta 3.30 1.68 0.00", "Ta -3.31 -1.68 0.00", "Ta -3.31 1.68 0.00", "Ta 0.00 -1.68 -3.31", "Ta 0.00 1.68 -3.31", "Ta 1.71 -3.38 1.70", "Ta 1.71 3.38 1.70", "Ta -1.71 -3.38 1.70", "Ta -1.71 3.38 1.70", "Ta 1.70 -3.38 -1.71", "Ta 1.71 3.38 -1.71", "Ta -1.71 3.38 -1.71", "Ta -1.71 -3.38 -1.71"], "highest_saddle": ["C 0.00 0.00 0.00", "Ta 0.00 1.86 -0.87", "Ta -1.86 0.00 0.87", "Ta 1.86 0.00 0.87", "Ta 0.00 -1.86 -0.87", "Ta -1.66 0.00 -2.46", "Ta 0.00 1.66 2.46", "Ta 1.66 0.00 -2.46", "Ta 0.00 -1.66 2.46", "Ta -3.35 1.68 -0.84", "Ta 1.68 3.35 0.84", "Ta -3.35 -1.68 -0.84", "Ta -1.68 3.35 0.84", "Ta 3.35 -1.68 -0.84", "Ta 3.35 1.68 -0.84", "Ta 1.68 -3.35 0.84", "Ta -1.68 -3.35 0.84", "Ta 0.00 -1.66 -4.10", "Ta 0.00 1.66 -4.10", "Ta 1.66 0.00 4.10", "Ta -1.66 0.00 4.10"]}, "warnings_in_any_run_including_those_set_aside": {"cutoff_below_recommended": "The cutoff of 420 eV is below the recommended 500 eV."}, "run_times": ["a stretch of the search, which is many r²SCAN relaxations and elastic bands, in our DFT code (129 atoms): 4,723 s on 32 vCPUs (AMD EPYC).", "r²SCAN single point, at the higher cutoff and on the finer mesh, in our DFT code, 2 runs (129 atoms): 490 to 537 s each on 16 vCPUs (AMD EPYC)."]}